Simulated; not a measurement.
{"property": "adsorption energy", "adsorbate": "SiH2I2", "adsorbate_name": "diiodosilane", "adsorbate_formula": "H2I2Si", "surface": "bare TiN(100)", "series": ["Adsorption of the disubstituted silanes, SiH2X2, on bare TiN(100), changing the group X", "Adsorption of SiH2I2 on the metals, nitrides and oxides that meet in selective deposition, changing the surface"], "definition": "The energy of the slab with one adsorbate, less those of the relaxed clean slab and the free adsorbate, so that a negative one means binding. It has no zero-point, thermal or spin–orbit term.", "method": "Plane-wave PAW DFT, with a dipole correction and Gaussian smearing of 0.2 eV, extrapolated to none. r²SCAN+rVV10 relaxed the slabs at a cutoff of 570 eV with a shifted 2×2 mesh, and their energies are single points with a Γ-centred 3×3 mesh. rev-vdW-DF2 and vdW-DF2 each relaxed the lowest structure and its references again, with no search of its own (so a looser form may be lower in it) and with the slab scaled to its own lattice, at 510 eV (570 for vdW-DF2). The free adsorbate is in a box, at Γ with 0.01 eV of smearing. The DFT code's cutoffs are the middle of a smooth edge, and its single points have its search for lower electronic states. The slab's runs have no spin.", "slab": "The slab was cut from the bulk crystal, with 4 atomic layers. The lowest 2 are held at the bulk's places. Its cell has 52 Ti and 52 N, and one adsorbate on one side, which is 0.86 per nm².", "search": "The learned potential PET-MAD with D3 and another learned potential proposed poses from 208 starts and 48 further moves. DFT took a few steps in 8 trials, and went on to relax 3. The search was for the whole molecule, and didn't look for its reactions, whose products may lie much lower. Starts were put in contact, so a barrier may lie between the gas and a structure here.", "known_errors": "Against 5 measured energies of small molecules on RuO₂, IrO₂ and TiN, r²SCAN+rVV10 failed our check. It missed them by 0.47 eV on average (41% of their mean), mostly binding too strongly. The other methods' errors in the energies were 31% in rev-vdW-DF2, 17% in vdW-DF2 and 36% in RPBE. None of those adsorbates had I or Si. Against the RPA on its own structures, on Cu, Ru, Mo and TiN, r²SCAN+rVV10 bound molecules more strongly by 0.42 eV on average (44%, in 38 cases), and atoms and radicals by 0.45 eV (12%, in 17). rev-vdW-DF2 did so by 21% and 13%. In 70 random cases, two searches that were at least as thorough as this one differed by over 0.05 eV in five (by up to 1.2 eV, or about 50%), and in a sixth only one of them found a minimum with the molecule whole. So a lower structure is missed in a few per cent or more. In 25 cases, 1.3 to 2 times the area moved the energy by 0.02 eV on average (1%), and 0.19 at most. On ten metallic faces two more held layers moved CO's and O's energies by 0.06 eV on average (2%), and by 0.13 at most. ", "doubts": ["Some of these results are doubtful; see the notes after them."], "adsorption_energy_eV": {"r²SCAN+rVV10": -2.58, "rev-vdW-DF2": -2.18, "vdW-DF2": -2.1}, "agreement": "The 3 functionals agree on the sign. They span 0.48 eV, or 19% of r²SCAN+rVV10's value.", "in_r²SCAN+rVV10": {"geometry": {"about": "A bond here is a distance within 0.4 Å of the sum of two covalent radii, or 0.3 Å with H.", "binding": "2 of its I are each bonded to 1 Ti of the surface; its Si is bonded to 1 Ti of the surface.", "bonds_to_the_surface": {"adsorbate I (which had bonds to 1 Si) to surface Ti (which had 5 N among its neighbours)": {"ang": [2.85, 2.85], "bond_index_ICOBI": [0.48, 0.48]}, "adsorbate Si (which had bonds to 2 H and 2 I) to surface Ti (which had 5 N among its neighbours)": {"ang": [2.66], "bond_index_ICOBI": [0.6]}}, "height_of_its_lowest_Si_over_the_outermost_N_and_Ti_ang": 2.73, "its_most_changed_bonds_free_and_adsorbed_ang": {"I–Si": [[2.435, 2.916], [2.435, 2.915]], "Si–H": [[1.475, 1.492], [1.475, 1.492]]}, "largest_move_in_the_slab_but_for_H_ang": {"Ti": 0.14}, "shortest_distance_to_its_periodic_images_ang": 6.77}, "parts_of_the_energy_eV": {"straining_the_slab": 0.66, "straining_the_adsorbate": 3.16, "joining_the_two_in_those_shapes": -6.4}, "rVV10's_term_within_the_whole_eV": -0.52, "bader_charges_e": {"net_on_the_adsorbate's_atoms": -1.16, "at_its_closest_bonds_before_and_after": {"adsorbate I (which had bonds to 1 Si)": [-0.59, -0.58], "adsorbate Si (which had bonds to 2 H and 2 I)": [2.51, 1.38], "surface Ti (which had 5 N among its neighbours)": [1.84, 1.88]}}, "dipole_of_the_free_adsorbate_debye": 0.78, "work_function_clean_and_covered_eV": [2.78, 4.53], "d_band_centre_of_the_clean_site_from_the_fermi_level_eV": {"Ti": 0.83}, "vibrations": {"about": "Harmonic and unscaled. The slab is fixed but for atoms bonded to the adsorbate (unless 6.5 or more times as heavy as their partner), so some modes are partly the slab's. The zero-point change is with all of it fixed. The adsorbed list has only modes with over 12% of their kinetic energy on the adsorbate, so it may lack the I–Ti stretching against the surface, in which mostly the slab's lighter atom moves. Modes against the surface are rough, and those under 100 cm⁻¹ aren't listed.", "free_per_cm": [2261, 2242, 929, 792, 664, 497, 395, 326], "adsorbed_per_cm": [2171, 2149, 897, 705, 673, 331, 321, 190, 100], "change_of_zero_point_energy_on_adsorption_eV": -0.03}, "other_relaxed_structures": [{"binding": "Its Si is bonded to 1 N of the surface; 2 of its I are each bonded to 1 Ti of the surface; 2 of its H are each bonded to 1 Ti of the surface.", "closest_bonds": ["adsorbate Si (which had bonds to 2 H and 2 I) to surface N (which had bonds to 5 Ti), 1.74 Å", "adsorbate I (which had bonds to 1 Si) to surface Ti (which had 5 N among its neighbours), 3.06 Å"], "energy_from_the_same_zero_eV": -2.06}, {"binding": "It is split into H2ISi (bonded to the surface's Ti) and I (bonded to the surface's Ti). Within the adsorbate 1 I–Si bond opened.", "energy_from_the_same_zero_eV": -2.48}], "structure": {"about": "In Å, from the slab's nearest atom, with z along the outward normal.", "cell_ang": [[10.77, 0.0, 0.0], [0.0, 10.77, 0.0], [0.0, 0.0, 27.0]], "adsorbate": ["Si 0.00 0.00 2.66", "H 0.98 -0.66 3.57", "H -1.00 0.67 3.56", "I -1.63 -2.41 2.84", "I 1.63 2.41 2.83"], "nearest_atoms_of_the_slab": ["Ti 0.00 0.00 0.00", "Ti 1.66 2.49 -0.01", "Ti -1.66 -2.49 -0.01", "N -0.43 2.08 -0.04", "N -2.08 -0.40 -0.04", "N 0.43 -2.08 -0.04", "N 2.08 0.40 -0.05", "N 3.74 2.91 -0.03", "N -3.74 -2.90 -0.03", "N -1.24 -4.57 -0.03", "N 1.24 4.57 -0.03"]}}, "as_the_other_functionals_relaxed_it": {"rev-vdW-DF2": {"lattice_longer_by_percent": 0.1, "bond_from_its_I_to_Ti_ang": 2.85}, "vdW-DF2": {"lattice_longer_by_percent": 2.5, "bond_from_its_I_to_Ti_ang": 2.92}}, "orbital_levels_from_the_vacuum_eV": {"about": "An empty level within 1.2 eV of the vacuum is left out.", "r²SCAN+rVV10": {"free_adsorbate": {"highest_filled": -6.93, "lowest_empty": -2.03}}}, "notes_on_the_results": {"doubts": ["It counts as whole, but has 2 I–Si bonds stretched by over 18%, and so has gone part of the way to a reaction."]}, "runs_below": "They are those on the slab with its adsorbate, and any that ran out of memory. The references' had like inputs, and are left out with their warnings. The first steps were stopped after six on purpose, which the DFT code can call a failure.", "run_times": ["relaxations with a learned potential, and not DFT (109 atoms): 12 s on one shared H100.", "search for poses with the learned potential PET-MAD-S 1.6.0 and D3 (109 atoms): 650 s on 16 vCPUs (AMD EPYC).", "r²SCAN+rVV10 first steps from several poses in the DFT code, 2 runs (109 atoms): 914 to 1,492 s each on 8 vCPUs (AMD EPYC, Intel Xeon).", "r²SCAN+rVV10 relaxation (109 atoms): 391 s on 8 vCPUs (AMD EPYC).", "r²SCAN+rVV10 forces at displaced structures, for vibrations, in the DFT code (109 atoms): 4,222 s on 8 vCPUs (AMD EPYC).", "r²SCAN+rVV10 single point, 3 runs (109 atoms): 324 to 660 s each on 16 vCPUs (AMD EPYC).", "run in the DFT code that needed more memory: 362 s on 8 vCPUs (AMD EPYC).", "rev-vdW-DF2 relaxation (109 atoms): 180 s on 8 vCPUs (AMD EPYC).", "rev-vdW-DF2 single point (109 atoms): 101 s on 16 vCPUs (AMD EPYC).", "vdW-DF2 relaxation (109 atoms): 287 s on 8 vCPUs (AMD EPYC).", "vdW-DF2 single point (109 atoms): 95 s on 16 vCPUs (AMD EPYC)."]}